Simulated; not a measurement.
{"formula": "Hf2TiNi4As4", "space_group": "Pm", "property": "orbital make-up of the electronic states", "method": {"name": "r²SCAN, with Löwdin's projections of the states", "program": "our DFT code", "known_error": "In our tests on 61 crystals, our DFT code and VASP agreed within 0.05 eV on a centre and 1 point on a share nine times in ten, but another choice of orbitals often changes a share by 10 to 60% of itself, and typically moves a centre by 0.1 eV, or by 0.3 for an early metal's d and 0.7 for a metal's p."}, "notes": ["Our DFT code projects the states on free atoms' orbitals, made orthogonal by Löwdin's method, and our own script averages over energy, so counts and shares are approximate.", "A shell's centre is the mean energy of the middle 80% of its filled states, over all its element's atoms, and its marks are the means around their 10% and 90% points. Its count includes its share of the bonds, so a formally empty shell has one too.", "Energies are from the Fermi level, and states are counted down to −12 eV, or −17 for Hf 5d, Ti 3d, As 4s and As 4p. A shell may have gaps between its marks, so its centre is a mean and needn't be a level. Weight in a distant band can pull a mark far out, and the centre too.", "Densities of states are of both spins, and are converged to about 5%, except beside narrow peaks and in dips. Those at the Fermi level are averaged over about 0.1 eV, so beside a steep edge they take in its tail.", "The rest of the states lies in shells that aren't named, such as most elements' outer s, or in no orbital, as between the atoms. Most metals' empty p shells aren't projected on, so their neighbours' counts and shares take in part of that weight.", "These states are calculated without spin–orbit coupling, which would split Hf 5d."], "structure": {"cell": {"a": 6.316, "b": 3.763, "c": 7.126, "beta": 89.9}, "sites": [["Hf", "1a", 0, 0, 0], ["Hf", "1b", 0.4595, 0.5, 0.4915], ["Ti", "1a", 0.5116, 0, 0.8658], ["Ni", "1a", 0.1266, 0, 0.626], ["Ni", "1a", 0.5984, 0, 0.2383], ["Ni", "1b", 0.3424, 0.5, 0.121], ["Ni", "1b", 0.8348, 0.5, 0.7393], ["As", "1a", 0.215, 0, 0.3071], ["As", "1a", 0.7544, 0, 0.5542], ["As", "1b", 0.224, 0.5, 0.8062], ["As", "1b", 0.7155, 0.5, 0.0689]], "relaxed_in": "r²SCAN", "starting_structure": "a calculated one from the Open Quantum Materials Database"}, "values": {"filled_shells": {"Hf 5d": {"electrons_per_atom": 3.2, "centre_eV": -3.42, "lower_mark_eV": null, "upper_mark_eV": -0.8}, "Ti 3d": {"electrons_per_atom": 3.0, "centre_eV": -2.33, "lower_mark_eV": -6.2, "upper_mark_eV": -0.6}, "Ni 3d": {"electrons_per_atom": 8.9, "centre_eV": -2.36, "lower_mark_eV": -4.2, "upper_mark_eV": -1.1}, "As 4s": {"electrons_per_atom": 1.5, "centre_eV": -12.41, "lower_mark_eV": -13.4, "upper_mark_eV": -8.7}, "As 4p": {"electrons_per_atom": 3.8, "centre_eV": -4.61, "lower_mark_eV": -6.7, "upper_mark_eV": -1.6}}, "states_at_the_fermi_level_per_eV_per_atom": 0.21, "mean_states_per_eV_per_atom_in_ranges_from_the_fermi_level": {"−1.5 to 0 eV": 0.63, "−0.3 to 0 eV": 0.16, "0 to 0.3 eV": 0.55, "0 to 1.5 eV": 0.6}, "shares_at_the_fermi_level_percent": {"Ni 3d": 35, "Ti 3d": 25, "Hf 5d": 21, "As 4p": 13, "As 4s": 1, "the rest": 4}, "states_at_the_fermi_level_per_eV_per_atom_of_its_element": {"Hf 5d": 0.25, "Ti 3d": 0.59, "Ni 3d": 0.21, "As 4s": 0.007, "As 4p": 0.075}}, "ground_state": {"method": "r²SCAN", "program": "our DFT code", "energy_above_hull_meV_per_atom": 13, "magnetic_order": "none"}, "notes_on_the_results": {"notes": ["Part of Hf 5d lies far down, among the s bands, which pull its lower mark down to −9.1 eV, so that isn't given as a value.", "Within 1.5 eV of the Fermi level the density of states, per eV and atom and averaged over about 0.1 eV, is highest (1.07) at −0.70 eV. Within 1.5 eV of the Fermi level it is lowest (0.15) at −0.10 eV.", "The remaining notes are on the crystal's structure and ground state.", "The crystal lies 13 meV per atom above another structure of this formula, one from OQMD in space group Pm too but with its atoms arranged differently."]}, "run_times": {"this_property": ["Our DFT code, r²SCAN single point with density of states (11 atoms, 300 k-points, 1,782-point k-mesh for the density of states): 2.2 min on 16 vCPUs (AMD EPYC)."]}}